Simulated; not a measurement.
{"step": "NiCp(NO)* + H* → Ni(NO)* + CpH*", "abbreviations": {"CpH": "cyclopentadiene, C5H6", "Cp": "cyclopentadienyl, C5H5"}, "face": "Ni₂Al₃(10-11)", "about": "Part of a network of reactions for the thermal atomic layer deposition of Ni2Al3 on itself. The slab was cut from the crystal at rev-vdW-DF2's lattice (a = 4.023, c = 4.895 Å), and is 8.5 Å thick, with its lowest 56% of atoms held and Al outermost. In rev-vdW-DF2 it had the lowest surface energy of 27 endings of 9 low-index faces that aren't polar, each in its smallest cell, at chemical potentials midway between those of the film's equilibria with its two neighbouring solids. In rev-vdW-DF2's tests of this slab with Cl, CO and an adatom, a finer k-mesh than the energies' moved an energy of adsorption by up to 0.01 eV (0.9%), a wider cell (where the site was the same) by 0.01 eV (0.9%), and more held layers by 0.04 eV (2.9%), where the percentages are of those energies' mean size.", "method": "Plane-wave PAW DFT in our DFT code. rev-vdW-DF2 made the structures and vibrations, from starts that learned potentials proposed, and r²SCAN+rVV10, optB88-vdW and RPBE are single points on those structures. optB88-vdW is close kin to rev-vdW-DF2, so their agreement shows little, and RPBE has no dispersion, so it binds large fragments too weakly. A star marks what is adsorbed. Each fragment is alone in its cell on a clean face, where a film that grows is crowded and rough. Energies are electronic, with no zero-point energy unless they say so. The slab is Al60Ni30, with its lowest 50 atoms held, in a cell of 1.21 nm² by 27.5 Å, with a dipole correction. Its k-mesh is 2×2 shifted for structures and 3×3 for energies, which are extrapolated from a Gaussian smearing of 0.2 eV. Each energy had a search for lower electronic states. rev-vdW-DF2's also tested for a magnet, and the other methods have spin only where it found one. Wavenumbers are with the slab held still, so by the reduced mass the stretch of a bond to one of its atoms is too low, by up to about half where that atom is much the lighter. Reactants and products are each at their lowest found, and apart, from runs that aren't among those timed here. For a metal complex that any cycle doses, a whole silane, H2, O2, O3 and N2O, that is only among the forms in which it lands from the gas. Atoms count as bonded within 1.22 times the sum of their covalent radii plus 0.1 Å, and hollows of different stacking aren't told apart.", "search": "The learned potential PET-MAD began 64 scans, and refined the lowest. Another learned potential climbed from 32 copies of the lowest tops. DFT tried 1 of the lowest paths, and a lower one may exist. Moves between sites and conformers are taken to be faster than the step. One calculator jumped between all these structures, which is the likely cause of any warning on its trajectory's energy.", "known_errors": ["Against 15 barriers of small molecules on Ru, Rh, Ir and NiAl, derived from measurements (three are those of functionals that match molecular beams, one of them RPBE), the mean absolute error was 0.41 eV (46% of the mean size) in rev-vdW-DF2, 0.50 (55%) in r²SCAN+rVV10, 0.35 (39%) in optB88-vdW and 0.16 (18%) in RPBE. On average rev-vdW-DF2 put the 7 from the gas 0.56 eV (77%) too low, the 5 splittings on the surface 0.29 eV (31%) too low and the 3 recombinations 0.28 eV (22%) too high. In rev-vdW-DF2, 29 differences between them of over 0.2 eV (0.87 on average) were 58% off, and 86% had the right sign. So rev-vdW-DF2 missed our pass mark (0.2 eV and 25%, with differences under 50% off and 85% right in sign). RPBE met it. Trends between faces are barely tested. No measured case had a halogen, a precursor or a large ligand, or was on Mo or a silicide.", "In all 26 whole reactions that were checked against tabulated enthalpies (of metal halides, carbonyls and RuO₄), all four methods put the way from the gaseous precursor to the film too far uphill, by a mean 1.6 to 1.9 eV a molecule (47% to 57% of the mean size). Their spread doesn't show this error, and how it's shared among the steps is unknown.", "A random 162 steps were searched again on PET-MAD alone, about three times as hard and from another seed. In rev-vdW-DF2 its top was over 0.1 eV lower (about 14% of a typical barrier) in 24, and that much higher in 11. Only 10 of the lower ones were converged saddles that lead to the products, and those were at most 0.5 eV lower.", "As a test of the program alone, VASP made r²SCAN+rVV10 single points on the same structures for 1099 steps of smaller fragments without spin. Its barriers differed from our DFT code's by a mean 0.004 eV (0.6% of their mean size), and by at most 0.03."], "outcome": "On the lowest proposed path DFT couldn't converge this step's saddle, so the barrier is only an estimate, which may be too high or too low. The top is no stationary point: DFT relaxed it with its reacting coordinates held where PET-MAD's path was highest, and with springs on any other bond within the adsorbate that was about to part. Its distances from the slab were held too, as a first relaxation slid away from that point or was otherwise unsound. ", "reaction_energy_eV": {"rev-vdW-DF2": -0.46, "r²SCAN+rVV10": -0.32, "optB88-vdW": -0.45, "RPBE": -0.28, "range": "0.18 eV, 48% of their mean size (0.14 eV without RPBE)", "signs": "agree"}, "in_rev-vdW-DF2": {"apart": {"NiCp(NO)*": "Ni to 2 Al; N to 2 Al; O to 1 Al", "H*": "H to 1 Al", "Ni(NO)*": "Ni to 4 Al and 1 Ni; N to 3 Al; O to 1 Al", "CpH*": "C to 1 Al (×4)"}, "at_the_top": {"bonds_to_the_slab_Å": {"Ni1–Al(s)": [2.31, 2.34, 2.42, 2.44], "C6–Al(s)": [2.15], "C8–Al(s)": [2.55], "N12–Al(s)": [1.92, 2.14], "O13–Al(s)": [1.86, 1.88], "H14–Al(s)": [1.8]}, "own_bonds_Å": {"C2–C4": 1.4, "C4–C6": 1.44, "C6–C8": 1.5, "C2–C10": 1.4, "C8–C10": 1.45, "Ni1–N12": 1.84, "N12–O13": 1.61, "C8–H14": 1.39}, "bader_charge_e": -4.33, "bader_charges_e": {"Ni1": -1.25, "C2": -0.01, "C4": -0.02, "C6": -0.46, "C8": -0.15, "C10": -0.05, "N12": -1.15, "O13": -1.19}, "work_function_eV": {"clean": 3.87, "with_it": 3.89}, "largest_move_of_a_slab_atom_Å": 0.38, "wavenumbers_cm-1": "912i 156i 51 69 81 135 145 163 175 188 218 252 352 424 465 507 523 544 652 717 771 786 805 889 901 933 964 1003 1037 1062 1082 1209 1233 1306 1380 1399 1434 2951 2969 3113 3120 3136", "structure_Å": "Ni1 0.00 0.00 1.41; C2 -1.18 2.41 3.68; H3 -1.17 1.53 4.32; C4 -2.33 3.04 3.19; H5 -3.36 2.74 3.42; C6 -1.98 4.11 2.29; H7 -2.51 5.07 2.38; C8 -0.48 4.11 2.27; H9 0.06 5.07 2.27; C10 -0.05 3.05 3.17; H11 0.99 2.78 3.35; N12 -1.75 -0.54 1.55; O13 -2.97 0.49 1.37; H14 -0.21 3.43 1.09; Al(s) -1.74 0.97 0.04; Al(s) 1.64 -1.05 0.11; Al(s) 1.03 1.56 0.05; Al(s) -1.20 -1.67 0.11; Al(s) -2.46 3.73 0.22; Al(s) 0.49 4.67 -0.02; Al(s) -4.30 0.28 0.08"}}, "notes_on_the_results": {"doubts": ["Ni(NO)* has a ligand that touches its Ni only by another atom than the usual N, which is 3.09 Å away."]}, "run_times": ["a search for a fragment's poses with the learned potential PET-MAD (103 atoms): 2,769 s on 16 vCPUs (Intel Xeon).", "a search for a step's saddles with the learned potential PET-MAD (104 atoms): 5,182 s on 16 vCPUs (Intel Xeon).", "rev-vdW-DF2 search for a saddle and its ends in our DFT code, with the learned potential PET-MAD choosing the steps (104 atoms): 1,063 s on 16 vCPUs (AMD EPYC).", "rev-vdW-DF2 relaxation of a slab in our DFT code (90 atoms): 31 s on 16 vCPUs (AMD EPYC).", "rev-vdW-DF2 single point on a slab in our DFT code, with a search for lower electronic states, 3 runs (90 to 104 atoms): 22 to 592 s each on 16 vCPUs (AMD EPYC, Intel Xeon).", "r²SCAN+rVV10 single point on a slab in our DFT code, with a search for lower electronic states, 2 runs (90 to 104 atoms): 133 to 209 s each on 16 vCPUs (AMD EPYC, Intel Xeon).", "optB88-vdW single point on a slab in our DFT code, with a search for lower electronic states, 2 runs (90 to 104 atoms): 83 to 123 s each on 16 vCPUs (Intel Xeon).", "RPBE single point on a slab in our DFT code, with a search for lower electronic states, 2 runs (90 to 104 atoms): 62 to 205 s each on 16 vCPUs (Intel Xeon).", "searches for saddles and their ends with a learned potential, and not DFT (104 atoms): 32 s on one shared H100.", "rev-vdW-DF2 relaxation of a held top in our DFT code, with the learned potential PET-MAD choosing the steps (104 atoms): 129 s on 16 vCPUs (Intel Xeon).", "rev-vdW-DF2 force constants of an adsorbate by finite differences in our DFT code, 3 runs (104 atoms): 366 to 769 s each on 16 vCPUs (AMD EPYC, Intel Xeon)."]}